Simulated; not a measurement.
{"formula": "Pd8GeSb2", "space_group": "Immm", "property": "electric field gradients and quadrupole couplings", "method": {"name": "r²SCAN", "program": "our DFT code", "known_error": "In our tests on 74 crystals, 83 quadrupole couplings of various elements lay typically 10% from the measured ones, and within 25% four times in five, though small ones can be far off."}, "notes": ["The gradients are for atoms at rest. Vzz is the tensor's principal value of largest size. A coupling is the size of eQVzz/h, for the isotope's tabulated quadrupole moment Q (Stone, IAEA, INDC(NDS)-0833, 2021). A site's number counts its element's sites in the structure's order.", "Spin–orbit coupling is left out, which can move the gradients at and beside Sb. In our tests it moved some heavy elements' by next to nothing, and Bi's in Bi₂Se₃ by over half."], "caution": "Some of these results are doubtful; see the notes after them.", "values": {"sites": {"Pd1": {"Vzz_1e21_V_per_m2": 1.17, "asymmetry": 0.11, "isotope": "105Pd", "quadrupole_coupling_size_MHz": 18.6, "highest_NQR_line_MHz": 5.58}, "Pd2": {"Vzz_1e21_V_per_m2": -6.67, "asymmetry": 0.71, "isotope": "105Pd", "quadrupole_coupling_size_MHz": 106, "highest_NQR_line_MHz": 29.6}, "Pd3": {"Vzz_1e21_V_per_m2": 4.97, "asymmetry": 0.43, "isotope": "105Pd", "quadrupole_coupling_size_MHz": 79.3, "highest_NQR_line_MHz": 23.0}, "Ge": {"Vzz_1e21_V_per_m2": 7.26, "asymmetry": 0.85, "isotope": "73Ge", "quadrupole_coupling_size_MHz": 34.4, "highest_NQR_line_MHz": 5.39}, "Sb": {"Vzz_1e21_V_per_m2": 4.91, "asymmetry": 0.79, "Vzz_axis": "along a", "isotope": "121Sb", "quadrupole_coupling_size_MHz": 64.5, "highest_NQR_line_MHz": 17.6}}}, "structure": {"cell": {"a": 4.058, "b": 7.584, "c": 11.797}, "sites": [["Pd", "4g", 0, 0.3096, 0], ["Pd", "4i", 0, 0, 0.1271], ["Pd", "8l", 0, 0.2358, 0.3378], ["Ge", "2b", 0, 0.5, 0.5], ["Sb", "4j", 0.5, 0, 0.3136]], "relaxed_in": "r²SCAN", "starting_structure": "a calculated one from the Alexandria database"}, "ground_state": {"method": "r²SCAN", "program": "our DFT code", "energy_above_hull_meV_per_atom": 59, "magnetic_order": "none"}, "notes_on_the_results": {"notes": ["By Löwdin's projections, Sb's p orbital along the axis of Vzz holds 1.10 electrons, and the two across it 1.12 each on average. These counts move charge from anions to cations, so they compare only between sites with like neighbours, and to about 0.03 electron. In our tests an imbalance of under 0.2 electron followed the gradient poorly.", "The gradient at Pd1, Pd2 and Pd3 is what is left of large parts that cancel. In our repeats of gradients over 0.3 × 10²¹ V/m² that passed our other checks, our DFT code's and VASP's sizes differed by over a quarter at 3 of 36 sites of Pd and 12 of 55 of Pt.", "At Pd1, Pd2, Pd3 and Ge, a coarser mesh of k-points may change the gradient by up to a quarter, or by 0.04 × 10²¹ V/m² where it is small.", "Where the asymmetry is near 1, Vzz's sign and axis say little."]}, "run_times": {"this_property": ["Our DFT code, r²SCAN single point with electric field gradients (11 atoms, 1,080 k-points): 57 s on 16 vCPUs (Intel Xeon).", "Our DFT code, r²SCAN single point with electric field gradients (11 atoms, 540 k-points): 57 s on 4 vCPUs (Intel Xeon).", "Our DFT code, r²SCAN single point (11 atoms, 540 k-points): 40 s on 4 vCPUs (Intel Xeon).", "Together these used 22 vCPU-minutes."]}}